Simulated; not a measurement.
{"formula": "Nb6Ni7", "space_group": "R-3m", "property": "magnetic ground state among collinear orders", "method": {"name": "r²SCAN", "program": "dft", "known_error": "On metals of V to Ni other than oxides and halides in our tests, it told rightly whether a magnet has a net moment or is an antiferromagnet in 82 of 96, made strong magnets' net moments 14% too large on average, and gave moments to 13 of 22 that have no magnetic order. Its competing phases and elements may have used any of our builds. Put on one zero, their energies agreed within 0.13 meV per atom in nine of ten, but about one magnetic run in fifty ended in another state."}, "notes": ["The moments are spins alone, and a site's is that within a sphere whose radius is about 0.4 of its atom's shortest bond.", "A label such as Nb1 counts that element's sites, in the structure's order.", "Plain r²SCAN's moments in the antiferromagnetic metals that we tested were about right where the measured ones are large, but 1 to 2 μB too high where those are about 2 μB or less. Plain r²SCAN also gives moments, small or large, to many metals that have no magnetic order."], "caution": "Some of these results are doubtful; see the notes after them.", "values": {"magnetic_order": "antiferromagnetic", "kind_of_order_is_decided_in_this_method": false, "net_moment_μB_per_formula_unit": 0.0, "site_moments_μB": {"Nb1": [0.06, -0.06], "Nb2": [0.39, -0.39], "Nb3": [0.06, -0.06], "Ni1": [0.52, -0.52], "Ni2": [0.22, -0.22]}, "list_of_orders": [{"order": "the ground state's order (spins opposed in all of the Ni2–Ni2 pairs at 4.78 Å)", "energy_meV_per_magnetic_atom": -0.6}, {"order": "parallel spins", "energy_meV_per_magnetic_atom": 0}, {"order": "no moments", "energy_meV_per_magnetic_atom": 21}]}, "structure": {"cell": {"a": 4.842, "c": 26.326}, "sites": [["Nb", "6c", 0, 0, 0.1686], ["Nb", "6c", 0, 0, 0.3446], ["Nb", "6c", 0, 0, 0.4506], ["Ni", "3a", 0, 0, 0], ["Ni", "18h", 0.1661, 0.8339, 0.9241]], "relaxed_in": "r²SCAN", "starting_structure": "a calculated one from the Materials Project"}, "ground_state": {"method": "r²SCAN", "program": "dft", "energy_above_hull_meV_per_atom": 17}, "notes_on_the_results": {"notes": ["By their coarse meshes of k-points, the list's energies can be several meV off.", "The magnetic order is undecided, since the lowest states are too close to rank with confidence. One of them has a net moment of 2.5 μB per formula unit, and the values are for another. Spins are parallel out to 7.42 Å, and opposed in all of the Nb2–Nb2 pairs at 8.18 Å and in none at 8.39 Å. That leaves out the Ni atoms with smaller moments. The spins form alternating (001) layers, 8.8 Å apart.", "This is the lowest state found from 52 collinear starts. The list's distances and energies, per magnetic atom, are from rougher runs with fewer k-points, on the structure relaxed from parallel spins. With the two compared states relaxed and with the full k-points, this state lies 1.9 meV per magnetic atom below parallel spins. The atoms that count as magnetic here are 1/3 of the Nb and 1/7 of the Ni."]}}